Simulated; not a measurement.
{"formula": "CrPd9In2", "space_group": "P4/mmm", "property": "orbital make-up of the electronic states", "method": {"name": "r²SCAN, with Löwdin's projections of the states", "program": "our DFT code", "known_error": "In our tests on 61 crystals, our DFT code and VASP agreed within 0.05 eV on a centre and 1 point on a share nine times in ten, but another choice of orbitals often changes a share by 10 to 60% of itself, and typically moves a centre by 0.1 eV, or by 0.3 for an early metal's d and 0.7 for a metal's p."}, "notes": ["Our DFT code projects the states on free atoms' orbitals, made orthogonal by Löwdin's method, and our own script averages over energy, so counts and shares are approximate.", "A shell's centre is the mean energy of the middle 80% of its filled states, over all its element's atoms, and its marks are the means around their 10% and 90% points. Its count includes its share of the bonds, so a formally empty shell has one too.", "Energies are from the Fermi level, and states are counted down to −12 eV, or −17 for Cr 3d, In 5s and In 5p. A shell may have gaps between its marks, so its centre is a mean and needn't be a level. Weight in a distant band can pull a mark far out, and the centre too.", "Densities of states are of both spins, and are converged to about 5%, except beside narrow peaks and in dips. Those at the Fermi level are averaged over about 0.1 eV, so beside a steep edge they take in its tail.", "The rest of the states lies in shells that aren't named, such as most elements' outer s, or in no orbital, as between the atoms. Most metals' empty p shells aren't projected on, so their neighbours' counts and shares take in part of that weight.", "These states are calculated without spin–orbit coupling, which would split In 5p.", "The remaining notes are on the crystal's structure and ground state.", "r²SCAN puts the magnetic metals Cr, Fe and Co too low in energy beside many of their compounds, so one that has been made can seem unstable, most of all where that element is among its competing phases.", "r²SCAN can give a metal moments that are too large, or that the real one lacks, and can choose the wrong order."], "values": {"filled_shells": {"Cr 3d": {"electrons_per_atom": 4.8, "centre_eV": -1.86, "lower_mark_eV": -4.3, "upper_mark_eV": -0.3}, "Pd 4d": {"electrons_per_atom": 9.3, "centre_eV": -2.62, "lower_mark_eV": -4.4, "upper_mark_eV": -0.8}, "In 5s": {"electrons_per_atom": 1.1, "centre_eV": -6.0, "lower_mark_eV": -7.9, "upper_mark_eV": -0.7}, "In 5p": {"electrons_per_atom": 1.9, "centre_eV": -3.69, "lower_mark_eV": -5.7, "upper_mark_eV": -1.2}}, "states_at_the_fermi_level_per_eV_per_atom": 0.77, "mean_states_per_eV_per_atom_in_ranges_from_the_fermi_level": {"−1.5 to 0 eV": 1.32, "−0.3 to 0 eV": 1.03, "0 to 0.3 eV": 0.52, "0 to 1.5 eV": 0.32}, "shares_at_the_fermi_level_percent": {"Pd 4d": 74, "Cr 3d": 12, "In 5p": 3, "In 5s": 3, "the rest": 9}, "states_at_the_fermi_level_per_eV_per_atom_of_its_element": {"Cr 3d": 1.08, "Pd 4d": 0.76, "In 5s": 0.13, "In 5p": 0.13}}, "structure": {"cell": {"a": 3.963, "c": 11.877}, "sites": [["Cr", "1a", 0, 0, 0], ["Pd", "1c", 0.5, 0.5, 0], ["Pd", "2e", 0, 0.5, 0.5], ["Pd", "2h", 0.5, 0.5, 0.3286], ["Pd", "4i", 0, 0.5, 0.1591], ["In", "2g", 0, 0, 0.3309]], "relaxed_in": "r²SCAN", "starting_structure": "a calculated one from the Alexandria database"}, "ground_state": {"method": "r²SCAN", "program": "our DFT code", "energy_above_hull_meV_per_atom": 19, "magnetic_order": "antiferromagnetic"}, "notes_on_the_results": {"notes": ["Within 1.5 eV of the Fermi level the density of states, per eV and atom and averaged over about 0.1 eV, is highest (2.24) at the lower end of that range. Within 1.5 eV of the Fermi level it is lowest (0.19) at +1.15 eV."]}, "run_times": {"this_property": ["Our DFT code, r²SCAN single point with density of states (24 atoms, 147 k-points, 864-point k-mesh for the density of states, spin-polarised): 2.5 min on 16 vCPUs (AMD EPYC)."]}}